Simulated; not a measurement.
{"formula": "La2Pd4Cu3", "space_group": "Cmce", "property": "plasma frequency and Fermi velocity", "method": {"name": "r²SCAN", "program": "The DFT code and BoltzTraP2 26.3.1", "known_error": "In our tests on 28 metals, its plasma frequencies missed the measured ones by 13% in the median and were mostly too high, most of all in the magnets Fe and FeSn, at 1.7 and 2.6 times the measured."}, "notes": ["BoltzTraP2 interpolated the bands from 793 irreducible k-points. The sums over the Fermi surface are at 300 K, without spin–orbit coupling. The plasma frequency is Drude's, unscreened. All electrons are taken to have one mean free path λ, which isn't calculated. Correlations that make electrons heavier are left out."], "values": {"plasma_frequency_eV": 2.97, "rms_fermi_velocity_1e5_m_per_s": 3.98, "resistivity_times_mean_free_path_1e-16_ohm_m2": 23.5, "lowest_plasma_frequency_eV": 2.92, "highest_plasma_frequency_eV": 3.01, "resistivity_times_mean_free_path_along_best_axis_1e-16_ohm_m2": 22.4, "resistivity_times_mean_free_path_along_worst_axis_1e-16_ohm_m2": 24.7}, "structure": {"cell": {"a": 5.505, "b": 15.27, "c": 7.69}, "sites": [["La", "8f", 0, 0.1142, 0.4204], ["Pd", "8e", 0.25, 0.4367, 0.25], ["Pd", "8f", 0, 0.1737, 0.0156], ["Cu", "4a", 0, 0, 0], ["Cu", "8e", 0.25, 0.267, 0.25]], "relaxed_in": "r²SCAN", "starting_structure": "a calculated one from the Alexandria database"}, "ground_state": {"method": "r²SCAN", "program": "dft", "energy_above_hull_meV_per_atom": 59, "magnetic_order": "none"}, "notes_on_the_results": {"notes": ["The plasma frequency is 3.01 eV along b, 2.97 along c and 2.92 along a, with a root mean square of 2.97. On their own k-mesh, these sums have 0.38 states per eV and atom at the Fermi level.", "The resistivity times λ is 22.4 × 10⁻¹⁶ Ω m² along b, 23.5 along a and 24.7 along c, with a harmonic mean of 23.5."]}, "run_times": {"this_property": ["r²SCAN single point with band energies, 8 runs (18 atoms, 144 k-points): from 30 s (bands at 122 k-points) to 1.9 min (bands at 320 k-points) on 16 vCPUs (Intel Xeon), summing to 8.6 min.", "BoltzTraP2, band interpolation and Boltzmann transport, 4 runs (18 atoms): from 3 s (6 bands, 50 irreducible k-points) to 7 s (8 bands, 793 irreducible k-points) on 4 vCPUs (Intel Xeon), summing to 17 s.", "Together these used 2.3 vCPU-hours."]}}